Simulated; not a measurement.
{"formula": "CePd5Al2", "space_group": "I4/mmm", "property": "plasma frequency and Fermi velocity", "method": {"name": "r²SCAN", "program": "The DFT code and BoltzTraP2 26.3.1", "known_error": "In our tests on 28 metals, its plasma frequencies missed the measured ones by 13% in the median and were mostly too high, most of all in the magnets Fe and FeSn, at 1.7 and 2.6 times the measured."}, "notes": ["BoltzTraP2 interpolated the bands from 457 irreducible k-points. The sums over the Fermi surface are at 300 K, without spin–orbit coupling. The plasma frequency is Drude's, unscreened. All electrons are taken to have one mean free path λ, which isn't calculated. Correlations that make electrons heavier are left out.", "These are the figures of the magnetic order that is given, and can change much with that order.", "Where Ce's 4f states lie at the Fermi level, their correlation can make the real velocity and plasma frequency far lower.", "The remaining notes are on the crystal's structure and ground state.", "r²SCAN leaves the 4f electron of trivalent Ce at the Fermi level, which can make an insulator a metal. A partly filled 4f shell has several states in r²SCAN, and a calculation can end in one that is up to 0.1 eV per atom above the lowest.", "r²SCAN can give a metal moments that are too large, or that the real one lacks, and can choose the wrong order."], "values": {"plasma_frequency_eV": 3.48, "rms_fermi_velocity_1e5_m_per_s": 3.79, "resistivity_times_mean_free_path_1e-16_ohm_m2": 20.1, "lowest_plasma_frequency_eV": 2.77, "highest_plasma_frequency_eV": 3.79, "resistivity_times_mean_free_path_along_best_axis_1e-16_ohm_m2": 16.7, "resistivity_times_mean_free_path_along_worst_axis_1e-16_ohm_m2": 33.5, "spin_polarisation_of_current_percent": -26}, "structure": {"cell": {"a": 4.165, "c": 14.954}, "sites": [["Ce", "2a", 0, 0, 0], ["Pd", "2b", 0, 0, 0.5], ["Pd", "8g", 0, 0.5, 0.1467], ["Al", "4e", 0, 0, 0.2535]], "relaxed_in": "r²SCAN", "starting_structure": "a calculated one from the Materials Project"}, "ground_state": {"method": "r²SCAN", "program": "dft", "energy_above_hull_meV_per_atom": 0, "magnetic_order": "ferromagnetic", "kind_of_order_is_decided_in_this_method": false}, "notes_on_the_results": {"notes": ["The plasma frequency is 3.79 eV in the ab plane and 2.77 along c, with a root mean square of 3.48.", "The resistivity times λ is 16.7 × 10⁻¹⁶ Ω m² in the ab plane and 33.5 along c, with a harmonic mean of 20.1.", "The mean plasma frequency is 2.12 eV for the majority spin and 2.77 eV for the minority spin, which add in squares. In these sums the two spins have 0.40 and 0.12 states per eV and atom, with root-mean-square velocities of 2.63 and 6.29 × 10⁵ m/s. With one relaxation time, the current's spin polarisation is 26%, in favour of the minority spin."]}, "run_times": {"this_property": ["r²SCAN single point with band energies, 3 runs (8 atoms, 768 k-points, spin-polarised): from 44 s (bands at 320 k-points) to 5.7 min (bands at 457 k-points) on 16 vCPUs, summing to 7.2 min.", "BoltzTraP2, band interpolation and Boltzmann transport, 2 runs (8 atoms, 9 bands): 10 s (457 irreducible k-points) and 11 s (164 irreducible k-points) on 4 vCPUs (AMD EPYC).", "Together these used 1.9 vCPU-hours."]}}